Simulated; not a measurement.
{"formula": "Ca3Ni4Al2", "space_group": "C2/m", "property": "orbital make-up of the electronic states", "method": {"name": "r²SCAN, with Löwdin's projections of the states", "program": "our DFT code", "known_error": "In our tests on 61 crystals, our DFT code and VASP agreed within 0.05 eV on a centre and 1 point on a share nine times in ten, but another choice of orbitals often changes a share by 10 to 60% of itself, and typically moves a centre by 0.1 eV, or by 0.3 for an early metal's d and 0.7 for a metal's p."}, "notes": ["Our DFT code projects the states on free atoms' orbitals, made orthogonal by Löwdin's method, and our own script averages over energy, so counts and shares are approximate.", "A shell's centre is the mean energy of the middle 80% of its filled states, over all its element's atoms, and its marks are the means around their 10% and 90% points. Its count includes its share of the bonds, so a formally empty shell has one too.", "Energies are from the Fermi level, and states are counted down to −12 eV, or −17 for Al 3p. A shell may have gaps between its marks, so its centre is a mean and needn't be a level. Weight in a distant band can pull a mark far out, and the centre too.", "Densities of states are of both spins, and are converged to about 5%, except beside narrow peaks and in dips. Those at the Fermi level are averaged over about 0.1 eV, so beside a steep edge they take in its tail.", "The rest of the states lies in shells that aren't named, such as most elements' outer s, or in no orbital, as between the atoms. Most metals' empty p shells aren't projected on, so their neighbours' counts and shares take in part of that weight.", "The empty d shell of Ca is projected on for the shares, and not for the counts.", "The d shell of Ca is wide enough to take in part of the neighbours' states, so its weight at the Fermi level can be too high."], "values": {"filled_shells": {"Ni 3d": {"electrons_per_atom": 9.0, "centre_eV": -1.7, "lower_mark_eV": -2.8, "upper_mark_eV": -0.8}, "Al 3p": {"electrons_per_atom": 2.8, "centre_eV": -2.62, "lower_mark_eV": -4.6, "upper_mark_eV": -0.4}}, "states_at_the_fermi_level_per_eV_per_atom": 0.57, "mean_states_per_eV_per_atom_in_ranges_from_the_fermi_level": {"−1.5 to 0 eV": 1.4, "−0.3 to 0 eV": 0.57, "0 to 0.3 eV": 0.55, "0 to 1.5 eV": 0.56}, "shares_at_the_fermi_level_percent": {"Ni 3d": 38, "Al 3p": 27, "Ca 3d": 16, "the rest": 19}, "states_at_the_fermi_level_per_eV_per_atom_of_its_element": {"Ca 3d": 0.28, "Ni 3d": 0.49, "Al 3p": 0.68}}, "structure": {"cell": {"a": 10.368, "b": 4.071, "c": 8.199, "beta": 101.96}, "sites": [["Ca", "2a", 0, 0, 0], ["Ca", "4i", 0.3766, 0, 0.6185], ["Ni", "4i", 0.09, 0, 0.6387], ["Ni", "4i", 0.2559, 0, 0.915], ["Al", "4i", 0.3209, 0, 0.2169]], "relaxed_in": "r²SCAN", "starting_structure": "a calculated one from the Open Quantum Materials Database"}, "ground_state": {"method": "r²SCAN", "program": "our DFT code", "energy_above_hull_meV_per_atom": 32, "magnetic_order": "none"}, "notes_on_the_results": {"notes": ["Within 1.5 eV of the Fermi level the density of states, per eV and atom and averaged over about 0.1 eV, is highest (3.46) at −1.45 eV. It stays above half of that from −1.73 to −1.18 eV, which reaches beyond those 1.5 eV. Within 1.5 eV of the Fermi level it is lowest (0.50) at +0.30 eV."]}, "run_times": {"this_property": ["Our DFT code, r²SCAN single point with density of states, 2 runs (9 atoms, 405 k-points, 2,312-point k-mesh for the density of states): 37 to 38 s each on 16 vCPUs (AMD EPYC).", "Of these, the runs added for the analysis of the shells (methods run: r²SCAN) used 9.9 vCPU-minutes.", "Of these, the runs added for the analysis of the Fermi level (methods run: r²SCAN) used 10 vCPU-minutes.", "A calculation may also rest on runs that weren't added for it."]}}